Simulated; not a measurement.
{"material": "amorphous Sn₈₀Zr₁₄Zn₆ oxide", "nominal_atomic_percent": {"O": 65.99, "Sn": 27.21, "Zn": 2.04, "Zr": 4.76}, "how_its_cells_were_made": "The learned potential PET-MAD-S 1.6 cooled 6 melts of about 100 atoms (starting temperature 3000 to 3600 K) at 66 to 79 K/ps, with its pressure corrected to DFT's, to 45% of their starting temperature, and then to 300 K in a few ps. VASP, in r²SCAN+rVV10 without spin, then relaxed each glass's atoms and volume at 0 K. Springs kept the hot anions from pairing. So fast a quench leaves more disorder than a real glass has, and the composition may really crystallise or unmix.", "cell": "Number 5 of 6. One cell's values scatter about the glass's.", "atoms_in_the_cell": {"O": 66, "Sn": 27, "Zn": 2, "Zr": 5}, "structure": {"method": "A learned potential's quench, last relaxed in r²SCAN+rVV10 by our DFT code.", "cubic_cell_side_angstrom": 10.84, "positions_angstrom": {"O": [[6.88, 7.21, 5.59], [0.12, 9.03, 3.26], [10.4, 10.72, 5.5], [1.3, 9.27, 7.07], [4.28, 7.31, 10.39], [4.26, 5.56, 8.09], [8.31, 0.35, 7.46], [4.25, 3.28, 2.7], [7.3, 3.9, 1.48], [6.26, 8.95, 10.31], [1.84, 4.57, 7.54], [4.02, 10.22, 6.42], [9.67, 8.27, 6.36], [9.17, 1.83, 1.82], [5.3, 2.34, 0.42], [4.88, 10.82, 9.17], [1.99, 1.03, 9.2], [9.22, 5.26, 6.17], [1.76, 4.6, 4.92], [6.4, 2.04, 3.54], [8.22, 9.6, 3.78], [10.1, 7.29, 0.97], [10.13, 6.33, 3.32], [5.98, 4.91, 10.15], [3.7, 8.78, 1.69], [2.18, 6.99, 8.23], [9.88, 4.54, 1.02], [7.43, 0.71, 9.8], [5.25, 8.24, 3.83], [1.33, 3.6, 9.91], [10.41, 2.45, 7.37], [9.58, 3.1, 10.01], [7.47, 7.36, 2.55], [6.06, 2.95, 6.61], [1.05, 1.03, 1.09], [2.05, 6.4, 2.72], [1.28, 9.33, 0.92], [10.16, 3.54, 4.14], [3.94, 0.36, 3.4], [2.69, 9.36, 9.56], [7.08, 4.53, 4.11], [7.47, 3.29, 8.93], [1.27, 3.84, 1.98], [4.62, 5.26, 5.02], [3.55, 7.64, 6.03], [6.64, 10.0, 6.25], [1.43, 1.58, 3.87], [6.86, 5.76, 7.94], [2.15, 9.85, 4.4], [5.21, 8.41, 7.9], [8.79, 9.34, 0.88], [3.65, 2.59, 5.09], [3.84, 3.07, 8.74], [1.61, 6.4, 10.83], [3.64, 0.34, 0.84], [8.68, 1.67, 4.84], [0.96, 6.89, 5.83], [9.95, 0.65, 10.14], [1.68, 1.52, 6.42], [5.1, 5.95, 2.16], [7.77, 8.29, 8.5], [7.77, 6.55, 10.55], [9.73, 6.5, 8.66], [6.54, 10.79, 1.67], [10.61, 8.95, 9.3], [3.51, 4.86, 0.41]], "Sn": [[5.09, 1.28, 2.09], [9.13, 7.94, 10.18], [8.31, 0.4, 0.69], [0.55, 8.95, 5.18], [0.14, 2.77, 0.62], [8.89, 1.82, 8.66], [3.35, 6.81, 1.3], [6.22, 6.38, 3.8], [9.29, 8.17, 2.62], [5.33, 8.6, 5.77], [5.25, 4.22, 1.08], [2.4, 3.34, 3.51], [3.04, 0.64, 5.22], [8.39, 10.6, 5.49], [8.3, 6.78, 7.01], [10.69, 5.38, 4.94], [8.25, 3.0, 3.25], [5.47, 3.4, 4.81], [10.71, 1.88, 5.36], [3.17, 8.84, 7.73], [3.0, 5.74, 6.3], [0.31, 7.63, 7.83], [5.66, 3.99, 8.23], [4.35, 9.48, 10.73], [0.47, 5.83, 1.61], [1.62, 2.63, 8.12], [2.61, 5.22, 9.46]], "Zn": [[3.94, 1.54, 9.91], [6.53, 9.18, 2.72]], "Zr": [[2.08, 10.37, 2.32], [6.63, 10.14, 8.48], [8.16, 4.51, 10.56], [6.03, 7.0, 9.4], [0.93, 10.47, 10.21]]}}, "density": {"method": "The volume that VASP's r²SCAN+rVV10 gave after the learned potential's quench.", "known_error": "It was 4% from the measured density (root mean square) in 45 oxide glasses and dense films.", "g_per_cm3": 6.32}, "thermal_conductivity": {"method": "Calculated by the harmonic theory of Allen and Feldman, in r²SCAN+rVV10 without spin, by our plane-wave PAW DFT code. That relaxed the cell's atoms again at its volume, to 0.003 eV/Å, and found its force constants by perturbation theory, at 500 eV and Γ. They were interpolated to 4×4×4 wavevectors, with the long-ranged forces of the Born charges. A mode's diffusivity sums its couplings to the others by the heat flux, and we gave that sum's delta function a Gaussian's standard deviation of 1.1 meV, which is four spacings of the lower half of the modes. The modes have Bose–Einstein statistics, and the structure is frozen at every temperature. Anharmonicity, the long free paths of sound waves, any electrons' heat and a film's interfaces are left out.", "known_error": "It usually reads low, and it failed its check on films. For about 55 bulk oxide glasses at room temperature, it gave a median 0.8 of the measured value, and 0.65 to 1.1 for eight in ten. About a quarter of those were measured as diffusivities, which we multiplied by our own heat capacities. For 19 oxide and nitride films the median was 0.8 too, but that range was 0.5 to 1.6, and it predicted the changes between one laboratory's films no better than assuming none. In–Zn and In–Ga–Zn oxides read 0.45 to 0.75, and no oxide of Hf or Zr could be checked. Other temperatures are nearly unchecked, and the cold values can be much lower still, as Si₃N₄'s was at 100 K.", "at_300_k_w_per_m_k": 0.83, "along_x_y_and_z_at_300_k_w_per_m_k": [0.875, 0.817, 0.798], "by_temperature_w_per_m_k": {"100 K": 0.427, "150 K": 0.586, "200 K": 0.697, "250 K": 0.775, "300 K": 0.83, "400 K": 0.898, "500 K": 0.935, "600 K": 0.957}}, "dielectric_response": {"method": "Perturbation theory in r²SCAN+rVV10 by our DFT code, on a shifted 2×2×2 mesh, with the ions' part from the harmonic modes at Γ. One soft mode can dominate that part in a cell.", "known_error": "These weren't themselves checked against measurements. In 356 oxide cells both constants were a median 2% above those of a method in VASP, whose static constant erred by about 25% against measured oxides. That one was 1.6 to 1.8 times too high for five of nine films with much La or Zr, and only 0.4 to 0.6 of the four highest measured constants, those of Nb₂O₅, SrTa₂O₆, LaLuO₃ and a bismuth borate.", "electronic_dielectric_constant": 4.3, "static_dielectric_constant": 15.0, "mean_born_charges_e": {"O": -2.13, "Sn": 4.14, "Zn": 2.2, "Zr": 4.85}}, "run_times": ["r²SCAN+rVV10 relaxation, perturbation theory with a field and Allen–Feldman sums in our DFT code (100 atoms): 685 s on 16 vCPUs (AMD EPYC)."]}